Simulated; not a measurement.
{"formula": "Li3P", "space_group": "P6_3/mmc", "property": "point defect", "of": {"defect": "Zn on Li's site", "site": ["Li", "2b", 0, 0, 0.25]}, "method": {"name": "DD-RSH-CAM supercell at one k-point, with the atoms held where r²SCAN left them after a search in PBEsol, and corrected for its size", "program": "VASP 6.6.1, with our DFT code for the band gap and the permittivities, and pydefect 0.10.1 for the correction", "known_error": "Seventeen donors' levels were 0.19 eV from measured ones on average, but the six deeper than 0.1 eV were 0.4 off and the worst 1.7."}, "notes": ["Charges from +1 to −1 were calculated, in a supercell of 64 atoms whose images lie 10.5 Å apart. There, at one mean-value k-point, away from Γ, VASP relaxed twelve defect structures with PBEsol, and then, with r²SCAN, the best at each charge that the defect held. A relaxation stops, often at its first step in the second functional, once it is predicted to gain under 4 meV more in the first or 8 meV in the second, and that gain is counted. One that runs out of steps may have up to 50 meV left. The size correction (after Kumagai and Oba) uses a static permittivity of 10.9 to 11.0 by axis. Of two sites it is on the one that is lowest at a charge of +1, by 0.23 eV in PBEsol. Its other charges were started only there, and on another site its levels may differ.", "Only the nearest neighbours are listed, so longer bonds may be left out.", "A shallow level's depth isn't the hybrid's own, since the model takes its mass and permittivity from the study in r²SCAN."], "caution": "Some of these results are doubtful; see the notes after them.", "values": {"host_band_gap_eV": 1.68, "stable_charges": [1, 0], "transition_levels": [{"charges": "+1/0", "above_valence_band_eV": 1.65, "below_conduction_band_eV": 0.04, "kind": "shallow donor"}]}, "structure": {"cell": {"a": 4.229, "c": 7.557}, "sites": [["Li", "2b", 0, 0, 0.25], ["Li", "4f", "1/3", "2/3", 0.5843], ["P", "2c", "1/3", "2/3", 0.25]], "relaxed_in": "r²SCAN", "starting_structure": "a measured one from the Crystallography Open Database"}, "ground_state": {"method": "r²SCAN", "program": "our DFT code", "energy_above_hull_meV_per_atom": 0, "magnetic_order": "none"}, "notes_on_the_results": {"notes": ["VASP then ran DD-RSH-CAM on three of the defect's structures and on the perfect cell, with the atoms held. Those are the states that were stable in r²SCAN or might become so, and the hybrid hasn't tested any other charge. The valence-band top is the perfect cell's highest level, moved by r²SCAN's step from its k-point to the true top, and the gap of 1.7 eV is DD-RSH-CAM's by our DFT code. DD-RSH-CAM's share of exact exchange falls from 100% at short range to 16% at long range, which is the inverse of the crystal's electronic permittivity, and is half way between at 0.4 Å.", "As the Fermi level rises through the gap, the defect's charge goes from +1 to 0. (+1/0) is shallow: no deeper state of its electron was found, and a hydrogen-like model with a calculated band mass of 0.32 free-electron masses binds it by roughly 0.036 eV. No negative state was found to be stable in the gap (though the crossing (+1/−1) lies only 0.18 eV inside the conduction band).", "Counting from the valence-band top, the study from r²SCAN's energies, in HSE06's gap of 1.3 eV, has (+1/0) shallow, about 0.036 eV from the conduction-band bottom by a hydrogen-like model.", "At a charge of +1, it has 3 P at 2.36 Å and 6 Li at 2.78 Å, where Li had 3 P at 2.44 Å and 6 Li at 2.74 Å.", "In DD-RSH-CAM some of the charge is in a band at a charge of 0, so that state is left out.", "At a charge of −1 the extra electrons spread widely from each of the search's usual starting structures that settled in PBEsol, whose conduction band lies too low. So four distorted starting structures were relaxed again at a k-point where that band lies 0.78 eV higher. The lowest structure that kept those electrons localised gave no such state back at the usual k-point, with its atoms held. A DX centre isn't ruled out.", "These further numbers aren't settled. A state at a charge of 0 isn't counted, since some of the charge is in a band. If it is counted, then by DD-RSH-CAM's own states, at +1, 0 and −1, (+1/0) lies 0.00 eV inside the conduction band. The energy of so spread an electron depends on the cell. At its one k-point, the perfect crystal's lowest empty level lies 0.66 eV above the conduction-band bottom, and the electron gains up to 0.31 eV by exchange with itself.", "The remaining notes are on the crystal's structure and ground state.", "Learned potentials relaxed some other structures of this formula and put them higher, and DFT didn't calculate them, so one may still be lower.", "At its size, the gap in r²SCAN is typically 20 to 40% too narrow, by our tests, and can be under half the real one."]}, "run_times": {"this_property": ["Our DFT code, r²SCAN DFPT permittivity and Born charges with their ground state (8 atoms, 196 k-points, further k-points of its own for the field's response): 16 s on 4 vCPUs (AMD EPYC).", "Our DFT code, RPA@r²SCAN dielectric matrix at one q-point with its ground state (8 atoms, 4 k-points, 1,050 empty bands, 150 eV screening cutoff): 7 s on 16 vCPUs (Intel Xeon).", "Our DFT code, DD-RSH-CAM single point (8 atoms, 196 k-points): 19 s on 16 vCPUs (Intel Xeon).", "Our DFT code, DD-RSH-CAM's screened stand-in single point with band energies (8 atoms, 196 k-points, bands at 2 k-points): 14 s on 16 vCPUs (AMD EPYC).", "Our DFT code, r²SCAN single point (8 atoms, 108 k-points): 4 s on 4 vCPUs (Intel Xeon).", "Our DFT code, HSE06 single point with band energies (8 atoms, 196 k-points, bands at 2 k-points): 25 s on 16 vCPUs (Intel Xeon).", "Our DFT code, r²SCAN single point with band energies (8 atoms, 196 k-points, bands at 4 k-points): 6 s on 4 vCPUs (Intel Xeon).", "Our DFT code, r²SCAN DFPT Γ-point phonons, permittivity and Born charges with their ground state (8 atoms, 196 k-points, further k-points of its own for the field's response): 17 s on 16 vCPUs (Intel Xeon).", "pydefect, finite-size charge corrections, 14 runs: 2 to 3 s each on 4 vCPUs, summing to 36 s.", "Its runs, timed or not, include those on the perfect crystal, and the semilocal search for the defect's structures."]}}